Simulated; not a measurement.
{"formula": "C6H24I2N4O2", "space_group": "P2_1/c", "property": "relaxed structure and formation energy", "method": {"name": "r²SCAN+rVV10", "program": "dft", "known_error": "On molecular and organic crystals with hydrogen in our tests, none with a Hubbard U, it put 14 formation energies 0.1 eV per atom below their measured enthalpies, and made volumes 5% too small, on average. Its competing phases and elements may have used any of our builds. Put on one zero, their energies agreed within 0.13 meV per atom in nine of ten, but about one magnetic run in fifty ended in another state."}, "notes": ["The values with spin–orbit coupling rest on a further run, with no atom moved. All the others leave it out.", "The hull is built from a list of measured and predicted phases of these elements, in the same method. Most of those were relaxed by a learned potential and then loosely by DFT, which in a few left the potential's cell as it was.", "The formation energy leaves out zero-point energy, which matters with so much hydrogen, and in our tests those of compounds rich in N–H bonds lay 0.06 to 0.19 eV per atom below their measured enthalpies.", "The cohesive energy is relative to free atoms, and not to free molecules.", "An organic compound can lie far above the hull and still keep, since its bonds change only over high barriers.", "The groups are judged by their atoms' distances, and leave out bonds to metals.", "A label such as C1 counts that element's sites, in the structure's order.", "The formation energy is relative to graphite, H₂ molecules, O₂ molecules, N₂ molecules and solid I₂.", "Our list of phases has no other structure of this formula, so none was compared.", "In a crystal of molecules, the gap in r²SCAN+rVV10 was typically 35 to 45% narrower than by G₀W₀ in our tests.", "With spin–orbit coupling a gap in r²SCAN+rVV10 is usually too narrow, so it needn't be nearer the real one than the gap without."], "structure": {"cell": {"a": 4.644, "b": 11.285, "c": 13.63, "beta": 90.93}, "sites": [["C", "4e", 0.0824, 0.0988, 0.1975], ["C", "4e", 0.0961, 0.5149, 0.0437], ["C", "4e", 0.1009, 0.5744, 0.2137], ["H", "4e", -0.0129, 0.652, 0.4478], ["H", "4e", 0.2011, 0.0199, 0.1751], ["H", "4e", 0.214, 0.1073, 0.3866], ["H", "4e", 0.2333, 0.1713, 0.2118], ["H", "4e", 0.2471, 0.568, 0.4046], ["H", "4e", 0.2512, 0.5022, 0.2305], ["H", "4e", 0.2273, 0.6538, 0.1958], ["H", "4e", 0.2216, 0.713, 0.3679], ["H", "4e", 0.24, 0.0594, 0.561], ["H", "4e", 0.2318, 0.592, 0.0266], ["H", "4e", 0.2662, 0.5868, 0.8424], ["H", "4e", 0.4161, 0.6617, 0.7589], ["O", "4e", 0.3711, 0.6635, 0.8284], ["N", "4e", 0.0798, 0.038, 0.3698], ["N", "4e", 0.1068, 0.6353, 0.3859], ["I", "4e", 0.3759, 0.1641, 0.9169]], "relaxed_in": "r²SCAN+rVV10", "before_relaxation": {"source": "a measured one from the Crystallography Open Database", "space_group": "P2_1/c", "cell": {"a": 4.814, "b": 11.418, "c": 13.689, "beta": 90.48}, "sites": [["C", "4e", 0.0759, 0.0987, 0.1963], ["C", "4e", 0.0952, 0.5142, 0.0434], ["C", "4e", 0.1025, 0.5723, 0.2142], ["H", "4e", 0.017, 0.65, 0.435], ["H", "4e", 0.167, 0.032, 0.18], ["H", "4e", 0.178, 0.093, 0.384], ["H", "4e", 0.198, 0.161, 0.209], ["H", "4e", 0.215, 0.577, 0.408], ["H", "4e", 0.216, 0.515, 0.2281], ["H", "4e", 0.22, 0.638, 0.201], ["H", "4e", 0.221, 0.688, 0.374], ["H", "4e", 0.2282, 0.068, 0.5653], ["H", "4e", 0.2291, 0.5977, 0.0215], ["H", "4e", 0.3029, 0.6129, 0.8354], ["H", "4e", 0.391, 0.6631, 0.7665], ["O", "4e", 0.3637, 0.6657, 0.8273], ["N", "4e", 0.0761, 0.0384, 0.3692], ["N", "4e", 0.1075, 0.6324, 0.388], ["I", "4e", 0.3808, 0.164, 0.9186]]}}, "values": {"formation_energy_eV_per_atom": -0.38, "energy_above_hull_meV_per_atom": 77, "cohesive_energy_eV_per_atom": 3.8, "band_gap_eV": 4.77, "gap_is_direct": true, "least_direct_gap_eV": 4.77, "density_g_per_cm3": 2.04, "volume_Å3_per_atom": 9.4, "magnetic_order": "none", "formation_energy_with_spin_orbit_eV_per_atom": -0.379, "band_gap_with_spin_orbit_eV": 4.62, "least_direct_gap_with_spin_orbit_eV": 4.62, "covalent_groups_of_non_metals_per_formula_unit": {"C6H20N4": 1, "H2O": 2}, "dimensions_of_bonding": 0, "is_polar": false, "nearest_neighbours_Å": {"H–O": 0.97, "H–N": 1.02, "C–H": 1.09, "H–I": 2.52}, "neighbours": {"C1, C2 and C3": "2 H at 1.09 to 1.10 Å (108 to 110° apart), 1 N at 1.46 to 1.48 Å and 1 C at 1.52 Å (N–C–C 109 to 110°)", "H1, H3 and H5": "1 N at 1.02 to 1.03 Å, facing 1 I at 2.52 to 2.72 Å (N–H···I 151 to 169°)", "H2, H4, H6, H7, H9 and H10": "1 C at 1.09 to 1.10 Å", "H8": "1 N at 1.06 Å, facing 1 O at 1.65 Å (N–H···O 173°)", "H11": "1 O at 1.01 Å, facing 1 N at 1.70 Å (O–H···N 177°)", "H12": "1 O at 0.97 Å, facing 1 I at 2.60 Å (O–H···I 170°)", "O": "2 H at 0.97 and 1.01 Å (106° apart)", "N1": "1 H at 1.02 Å and 2 C at 1.46 and 1.47 Å (C–N–C 111°)", "N2": "3 H (2 at 1.03 and 1 at 1.06 Å) and 1 C at 1.48 Å", "I": "1 H at 2.52 Å"}, "lowest_mixture_of_other_formulas": [{"formula": "NH3·H2O", "space_group": "Pbca", "share_of_atoms": 0.368, "formation_energy_eV_per_atom": -0.675}, {"formula": "NH4I", "space_group": "P4/nmm", "share_of_atoms": 0.316, "formation_energy_eV_per_atom": -0.499, "structure_is_from": "the Materials Project"}, {"formula": "CH4", "space_group": "I-43m", "share_of_atoms": 0.197, "formation_energy_eV_per_atom": -0.258, "structure_is_from": "the Materials Project"}, {"formula": "C", "share_of_atoms": 0.118}], "energy_above_that_mixture_meV_per_atom": 77}, "measured": ["Measured at 100 K: a = 4.814 Å, b = 11.418 Å, c = 13.689 Å and β = 90.48° (New Journal of Chemistry, 2000; COD 7051338). The relaxed volume is 5.1% smaller. In the measured cell, the relaxed fractional coordinates put every atom but H within 0.05 Å of its measured place, and every H within 0.36 Å. A measured place of H is often rough, above all where it was found with X-rays, which hardly see H and put it too near the atom that it is bonded to."], "notes_on_the_results": {"notes": ["DFT reaches this structure both by itself and after a learned potential has taken the relaxation's first steps. No distortion of lower symmetry was looked for, except any that an order of spins or orbitals brings, so the crystal may be unstable against one.", "Its volume ends 5% smaller than in the measured structure from which it began. The calculation leaves out thermal and zero-point expansion.", "The strongest bonds, judged by their lengths, form separate C₆H₂₀N₄ and H₂O groups and single I atoms, and the shortest contact between those is H–O at 1.65 Å. Between atoms other than H it is O–N at 2.70 Å.", "No moments survive from a start with parallel spins.", "The band gap is direct, at Γ."]}, "run_times": {"relaxation_and_ground_state": ["The learned potential PET-MAD, first guess at the structure, which DFT may not use (76 atoms): 41 s on 4 vCPUs (AMD EPYC).", "r²SCAN+rVV10 single point, 3 runs (76 atoms, 12 k-points): from 6 s to 12 s (spin-polarised) on 16 vCPUs (AMD EPYC), summing to 30 s.", "r²SCAN+rVV10 relaxation, 5 runs (76 atoms): from 14 s (8 k-points, 9 steps) to 42 s (56 k-points, 2 steps) on 16 vCPUs, summing to 2.4 min.", "r²SCAN+rVV10 single point with band energies, 2 runs (76 atoms, 12 k-points): 7 s (bands at 5 k-points) and 28 s (bands at 54 k-points) on 16 vCPUs (AMD EPYC).", "r²SCAN+rVV10+SOC single point with band energies, 2 runs (76 atoms, 12 k-points): 20 s (with a search for the band edges over many further k-points) and 42 s (bands at 12 k-points) on 16 vCPUs.", "Together these used 74 vCPU-minutes."]}}